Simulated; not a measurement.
{"formula": "VNiRh2", "space_group": "P4/mmm", "property": "Bader charges", "method": {"name": "r²SCAN, with Bader's analysis of the density", "program": "our DFT code", "known_error": "In our tests on over 100 crystals, our DFT code's and VASP's mean charges of an element differed by 0.01 e in the median, and by about 0.3 e at most, in perchlorates, where our DFT code's match a calculation with all the electrons."}, "notes": ["A Bader charge is not an oxidation state: in a salt it's usually smaller, and in an alloy it also counts how the atoms share the space.", "Our own script averages the atoms' charges, and gives any maximum of the density on a bond between two like atoms of a non-metal or metalloid to those atoms.", "Electrons between the atoms, as in an electride, count as an atom's unless the density has a maximum there.", "The remaining notes are on the crystal's structure and ground state.", "r²SCAN can give a metal moments that are too large, or that the real one lacks, and can choose the wrong order."], "values": {"mean_charges_e": {"V": 1.26, "Ni": -0.08, "Rh": -0.59}, "mean_basin_volumes_Å3": {"V": 9.1, "Ni": 11.1, "Rh": 15.3}}, "structure": {"cell": {"a": 3.783, "c": 3.55}, "sites": [["V", "1a", 0, 0, 0], ["Ni", "1c", 0.5, 0.5, 0], ["Rh", "2e", 0, 0.5, 0.5]], "relaxed_in": "r²SCAN", "starting_structure": "a calculated one from the Alexandria database"}, "ground_state": {"method": "r²SCAN", "program": "our DFT code", "energy_above_hull_meV_per_atom": 6, "magnetic_order": "ferrimagnetic"}, "run_times": {"this_property": ["Our DFT code, r²SCAN single point with Bader charges (4 atoms, 4,056 k-points, spin-polarised): 62 s on 4 vCPUs (AMD EPYC)."]}}